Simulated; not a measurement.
{"formula": "La2SnSi", "space_group": "P2_1/m", "property": "Mössbauer parameters", "of": {"nucleus": "119Sn"}, "method": {"name": "r²SCAN", "program": "dft", "known_error": "In our tests its isomer shifts missed 27 measured ones by 0.12 mm/s on average, and its splittings were typically a quarter off, and too large for tin(II)."}, "notes": ["The parameters are for atoms at rest. Velocities are for the γ ray of 23.87 keV. The splitting has the sign of eQVzz, for the excited level's tabulated quadrupole moment Q of −132 mb (Stone, IAEA, INDC(NDS)-0833, 2021).", "The hyperfine field rests on the calculated magnetic order, leaves out its orbital and dipolar parts, and isn't given as a value. At Sb in Pd₂MnSb it was 15% too large (Phys. Rev. C 13, OSTI 7362589).", "The isomer shift is against CaSnO₃ or SnO₂, from the density at the nucleus by a straight line that is fitted to the measured shifts of 27 sites. How well it ranks similar crystals hasn't been tested.", "Spin–orbit coupling is left out, which can move the gradients at and beside Sn. In our tests it moved some heavy elements' by next to nothing, and Bi's in Bi₂Se₃ by over half.", "The gradients are those of the magnetic state, whose order, uneven filling of the orbitals or slight distortion can give a site a gradient or an asymmetry that the structure's symmetry forbids."], "caution": "The crystal's structure or ground state is in some doubt; see the notes after the results.", "values": {"sites": {"Sn": {"isomer_shift_mm_per_s": 1.92, "quadrupole_splitting_mm_per_s": 1.44, "Vzz_1e21_V_per_m2": -16.2, "asymmetry": 0.65, "Vzz_axis": "at 89° to its shortest bond (to Si)", "contact_hyperfine_field_T": null}}}, "structure": {"cell": {"a": 6.33, "b": 4.219, "c": 9.157, "beta": 107.59}, "sites": [["La", "2e", 0.1958, 0.25, 0.4206], ["La", "2e", 0.7262, 0.25, 0.9383], ["Sn", "2e", 0.6324, 0.25, 0.2871], ["Si", "2e", 0.1336, 0.25, 0.7895]], "relaxed_in": "r²SCAN", "starting_structure": "a calculated one from the Alexandria database"}, "ground_state": {"method": "r²SCAN", "program": "dft", "energy_above_hull_meV_per_atom": 42, "magnetic_order": "antiferromagnetic"}, "notes_on_the_results": {"notes": ["At Sn the calculation gives a contact hyperfine field of size 4.8 T.", "By Löwdin's projections, Sn's valence shell holds 1.34 s and 2.88 p electrons, of which the p orbital along the axis of Vzz holds 1.10 electrons, and the two across it 0.89 each on average. These counts move charge from anions to cations, so they compare only between sites with like neighbours, and to about 0.03 electron. In our tests such counts followed large changes of a gradient, but not always those of about 10%. In a few test crystals an s electron was worth about +3.6 mm/s of shift, and a p electron −0.4.", "The remaining notes are on the crystal's structure and ground state.", "Only some starts reach its moments, and DFT often gives such a metal moments that the real one lacks, so this one's may not be real."]}, "run_times": {"this_property": ["r²SCAN single point with electric field gradients, 2 runs (16 atoms, spin-polarised): 40 s (192 k-points) and 72 s (432 k-points) on 16 vCPUs (AMD EPYC).", "r²SCAN single point (16 atoms, 200 k-points, spin-polarised): 74 s on 16 vCPUs (AMD EPYC).", "Together these used 50 vCPU-minutes."]}}